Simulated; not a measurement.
{"formula": "WC", "space_group": "P-6m2", "property": "relaxed structure and ground state", "method": {"name": "r²SCAN", "program": "VASP 6.6.1", "in_general": "The crystal is relaxed with density functional theory in VASP, a plane-wave PAW code, using r²SCAN, a meta-GGA functional, with spin. DFT starts from a learned potential's guess (PET-MAD or PET-OMat) where that lies near the starting structure, and from the starting structure too where the guess goes far. A few collinear magnetic orders are tried wherever a moment survives, and the relaxation keeps the starting symmetry unless such an order lowers it. All this is at 0 K, for perfectly ordered crystals, without zero-point energy, spin–orbit coupling, a Hubbard U or long-range dispersion forces. VASP gives the energies, forces and stresses, and our own optimiser moves the atoms and the cell, with the stress corrected for the finite cutoff."}, "values": {"volume_Å3_per_atom": 10.41, "density_g_per_cm3": 15.62, "formation_energy_eV_per_atom": -0.173, "cohesive_energy_eV_per_atom": 7.97, "band_gap_eV": 0.0, "magnetic_order": "none"}, "structure": {"cell": {"a": 2.912, "c": 2.836}, "sites": [["W", "1a", 0, 0, 0], ["C", "1d", "1/3", "2/3", 0.5]], "relaxed_in": "r²SCAN", "starting_structure": "a measured one from the Crystallography Open Database", "before_relaxation": {"space_group": "P-6m2", "cell": {"a": 2.906, "c": 2.838}, "sites": [["W", "1a", 0, 0, 0], ["C", "1d", "1/3", "2/3", 0.5]]}}, "measured": ["Measured at 300 K: a = 2.906 Å and c = 2.838 Å (Litasov et al., Journal of Applied Physics, 2010; COD 1501516). The relaxed volume is 0.3% larger."], "notes_on_the_results": {"notes": ["Relaxed WC: space group P-6m2, 2 atoms in the primitive cell, 10.41 Å³ per atom, 15.62 g/cm³", "Neighbours: W has 6 C at 2.20 Å and 8 W (2 at 2.84 and 6 at 2.91 Å) [WC₆ trigonal prism]. C has 6 W at 2.20 Å.", "Formation energy: −0.173 eV per atom, from bcc W (space group Im-3m) and graphite (space group P6_3/mmc).", "Cohesive energy: 7.97 eV per atom, from free atoms. The elements' own are W 7.98, C 7.61. These all leave out spin–orbit coupling, which usually lowers a free atom's energy more than a bound one's, and so would probably lower the crystal's cohesive energy by up to about 0.18 eV per atom.", "Magnetism: no moments. No lower state came from starting with parallel spins.", "Band gap (r²SCAN): none, so it is a metal. Its electrons could fill whole bands, but these overlap the next by at least 1.32 eV. The density of states at the Fermi level, averaged over about 0.1 eV, is 0.14 per eV per atom."]}, "run_times": {"this_calculation": ["VASP, r²SCAN single point, 3 runs (2 atoms, light settings): from 17 s (13×13×13 k-mesh) to 40 s (13×13×13 k-mesh, spin-polarised) on 4 vCPUs (AMD EPYC), summing to 76 s.", "The learned potential PET-OMat, finite-difference Hessian to precondition DFT's relaxation, 2 runs (2 atoms): 9 to 10 s each on 4 vCPUs (AMD EPYC).", "VASP, r²SCAN relaxation, 2 runs (2 atoms): 80 s (6,156 k-points, 2 steps) and 94 s (14×14×14 k-mesh, 3 steps) on 4 vCPUs (AMD EPYC).", "VASP, r²SCAN single point with band energies (2 atoms, 14×14×14 k-mesh, bands at 384 k-points): 47 s on 4 vCPUs (AMD EPYC).", "Together these used 21 vCPU-minutes."]}}